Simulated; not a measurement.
{"formula": "LaAuGe", "space_group": "P-6m2", "property": "orbital make-up of the electronic states", "method": {"name": "r²SCAN, with Löwdin's projections of the states", "program": "our DFT code", "known_error": "In our tests on 61 crystals, our DFT code and VASP agreed within 0.05 eV on a centre and 1 point on a share nine times in ten, but another choice of orbitals often changes a share by 10 to 60% of itself, and typically moves a centre by 0.1 eV, or by 0.3 for an early metal's d and 0.7 for a metal's p."}, "notes": ["Our DFT code projects the states on free atoms' orbitals, made orthogonal by Löwdin's method, and our own script averages over energy, so counts and shares are approximate.", "A shell's centre is the mean energy of the middle 80% of its filled states, over all its element's atoms, and its marks are the means around their 10% and 90% points. Its count includes its share of the bonds, so a formally empty shell has one too.", "Energies are from the Fermi level, and states are counted down to −12 eV, or −17 for La 5d, Ge 4s and Ge 4p. A shell may have gaps between its marks, so its centre is a mean and needn't be a level. Weight in a distant band can pull a mark far out, and the centre too.", "Densities of states are of both spins, and are converged to about 5%, except beside narrow peaks and in dips. Those at the Fermi level are averaged over about 0.1 eV, so beside a steep edge they take in its tail.", "The rest of the states lies in shells that aren't named, such as most elements' outer s, or in no orbital, as between the atoms. Most metals' empty p shells aren't projected on, so their neighbours' counts and shares take in part of that weight.", "The d shell of La is wide enough to take in part of the neighbours' states, so its weight in the filled states and at the Fermi level can be too high.", "The f shell of La is empty in the free atom, so its count is mixed in from other states, and its weight in the filled states and at the Fermi level depends much on the projection.", "These states are calculated without spin–orbit coupling, which would split Au 5d."], "caution": "The crystal's structure or ground state is in some doubt; see the notes after the results.", "values": {"filled_shells": {"La 5d": {"electrons_per_atom": 2.0, "centre_eV": -2.47, "lower_mark_eV": -7.3, "upper_mark_eV": -0.3}, "La 4f": {"electrons_per_atom": 0.2, "centre_eV": -1.78, "lower_mark_eV": -5.5, "upper_mark_eV": -0.2}, "Au 5d": {"electrons_per_atom": 9.5, "centre_eV": -5.16, "lower_mark_eV": -6.0, "upper_mark_eV": -4.0}, "Ge 4s": {"electrons_per_atom": 1.4, "centre_eV": -8.5, "lower_mark_eV": -9.6, "upper_mark_eV": -3.2}, "Ge 4p": {"electrons_per_atom": 3.2, "centre_eV": -2.37, "lower_mark_eV": -5.8, "upper_mark_eV": -0.4}}, "states_at_the_fermi_level_per_eV_per_atom": 0.61, "mean_states_per_eV_per_atom_in_ranges_from_the_fermi_level": {"−1.5 to 0 eV": 0.63, "−0.3 to 0 eV": 0.5, "0 to 0.3 eV": 0.52, "0 to 1.5 eV": 0.45}, "shares_at_the_fermi_level_percent": {"La 5d": 53, "Ge 4p": 19, "La 4f": 4, "Au 5d": 3, "the rest": 19}, "states_at_the_fermi_level_per_eV_per_atom_of_its_element": {"La 5d": 0.98, "La 4f": 0.077, "Au 5d": 0.06, "Ge 4s": 0.008, "Ge 4p": 0.36}}, "structure": {"cell": {"a": 4.435, "c": 4.251}, "sites": [["La", "1a", 0, 0, 0], ["Au", "1d", "1/3", "2/3", 0.5], ["Ge", "1f", "2/3", "1/3", 0.5]], "relaxed_in": "r²SCAN", "starting_structure": "a guess, made by putting other elements into another crystal's structure, and relaxing or resizing it with learned potentials"}, "ground_state": {"method": "r²SCAN", "program": "our DFT code", "energy_above_hull_meV_per_atom": 29, "magnetic_order": "none"}, "notes_on_the_results": {"notes": ["Within 1.5 eV of the Fermi level the density of states, per eV and atom and averaged over about 0.1 eV, is highest (0.84) at −0.45 eV. It stays above half of that from −2.03 to +0.28 eV, which reaches beyond those 1.5 eV. Within 1.5 eV of the Fermi level it is lowest (0.086) at +1.45 eV.", "The remaining notes are on the crystal's structure and ground state.", "The crystal lies 29 meV per atom above another structure of this formula, a measured one (COD 1510164) in space group P6_3mc."]}, "run_times": {"this_property": ["Our DFT code, r²SCAN single point with density of states (3 atoms, 648 k-points, 4,624-point k-mesh for the density of states): 42 s on 4 vCPUs (Intel Xeon)."]}}